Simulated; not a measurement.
{"formula": "Ba6PdAu", "space_group": "R-3", "property": "plasma frequency and Fermi velocity", "method": {"name": "r²SCAN", "program": "The DFT code and BoltzTraP2 26.3.1", "known_error": "In our tests on 28 metals, its plasma frequencies missed the measured ones by 13% in the median and were mostly too high, most of all in the magnets Fe and FeSn, at 1.7 and 2.6 times the measured."}, "notes": ["BoltzTraP2 interpolated the bands from 825 irreducible k-points. The sums over the Fermi surface are at 300 K, without spin–orbit coupling. The plasma frequency is Drude's, unscreened. All electrons are taken to have one mean free path λ, which isn't calculated. Correlations that make electrons heavier are left out.", "These are the figures of the magnetic order that is given, and can change much with that order.", "The remaining notes are on the crystal's structure and ground state.", "r²SCAN can give a metal moments that are too large, or that the real one lacks, and can choose the wrong order."], "caution": "The crystal's structure or ground state is in some doubt; see the notes after the results.", "structure": {"cell": {"a": 7.987, "c": 22.85}, "sites": [["Ba", "18f", 0.0067, 0.3269, 0.0819], ["Pd", "3a", 0, 0, 0], ["Au", "3b", 0, 0, 0.5]], "relaxed_in": "r²SCAN", "starting_structure": "a calculated one from the Open Quantum Materials Database"}, "values": {"plasma_frequency_eV": 1.79, "rms_fermi_velocity_1e5_m_per_s": 2.96, "resistivity_times_mean_free_path_1e-16_ohm_m2": 48.2, "lowest_plasma_frequency_eV": 1.56, "highest_plasma_frequency_eV": 2.19, "resistivity_times_mean_free_path_along_best_axis_1e-16_ohm_m2": 33.3, "resistivity_times_mean_free_path_along_worst_axis_1e-16_ohm_m2": 62.0, "spin_polarisation_of_current_percent": 14}, "ground_state": {"method": "r²SCAN", "program": "dft", "energy_above_hull_meV_per_atom": 5, "magnetic_order": "ferromagnetic", "kind_of_order_is_decided_in_this_method": false}, "notes_on_the_results": {"notes": ["The plasma frequency is 1.56 eV in the ab plane and 2.19 along c, with a root mean square of 1.79.", "The resistivity times λ is 62.0 × 10⁻¹⁶ Ω m² in the ab plane and 33.3 along c, with a harmonic mean of 48.2.", "The mean plasma frequency is 1.35 eV for the majority spin and 1.18 eV for the minority spin, which add in squares. In these sums the two spins have 0.32 and 0.42 states per eV and atom, with root-mean-square velocities of 3.38 and 2.58 × 10⁵ m/s. With one relaxation time, the current's spin polarisation is 14%, in favour of the majority spin.", "The remaining notes are on the crystal's structure and ground state.", "The magnetic order is undecided, since no order with opposed spins was tried."]}, "run_times": {"this_property": ["r²SCAN single point with band energies, 7 runs (8 atoms, 245 k-points, spin-polarised): from 38 s (bands at 36 k-points) to 92 s (bands at 825 k-points) on 16 vCPUs (AMD EPYC), summing to 7.4 min.", "BoltzTraP2, band interpolation and Boltzmann transport, 4 runs (8 atoms, 12 bands): from 3 s (36 irreducible k-points) to 6 s (825 irreducible k-points) on 4 vCPUs (AMD EPYC), summing to 16 s.", "Together these used 2.0 vCPU-hours."]}}